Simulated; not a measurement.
{"formula": "CuIn2PS2", "space_group": "I-4m2", "property": "lattice thermal conductivity", "of": {"temperature_K": 600}, "method": {"name": "the phonons' Boltzmann equation with three-phonon, four-phonon and isotope scattering, and wave-like tunnelling between branches, on forces from r²SCAN", "program": "The DFT code, phono3py 4.13 and FourPhonon 1.3, with our own scripts for the force constants", "known_error": "In our test of r²SCAN near 300 K on 7 crystals with such strongly damped phonons, it was typically a factor of 1.4 from the measured value, and mostly too low."}, "notes": ["The crystal is taken as perfectly ordered, and any mixing of its elements on one kind of site, as in a solid solution, would usually lower the conductivity, and greatly if their masses differ widely.", "The conductivity is a mean over directions, for the perfect lattice as it is at 0 K, whether or not that survives to this temperature.", "The force constants were fitted to the forces in 156 randomly displaced supercells, without the long-range forces of Born charges, for which the crystal's gap in r²SCAN is too narrow.", "The strongest bonds set the cubic forces' share, which says little of a loosely held atom.", "The carriers' medians are weighted by the heat that each mode carries, and that of the free path needn't be the product of the other two. These medians follow whichever modes still carry the heat, so more scattering can raise them.", "Branches are counted from the lowest at each wavevector.", "The phonons' mesh has 1,734 wavevectors, and a listed mode's share of the heat is that of all its equivalent wavevectors together. The modes nearest Γ also stand for the longer waves that the mesh misses, so their shares, and those of the lowest frequencies, depend on the mesh. The four-phonon rates are sampled at random, so the lifetime and share of a mode that is scattered mostly that way can be far off.", "Tunnelling between branches is in the conductivity, and is left out of the shares of the heat and of the medians.", "The grains' walls are taken to scatter every phonon. The values by axis within one grain have the bulk crystal's tunnelling.", "Wavevectors q are in the reciprocal axes of the conventional cell.", "The remaining notes are on the crystal's structure and ground state.", "r²SCAN puts Cu's and Ag's filled d levels too high, so such a compound's gap is typically 0.6 to 1.1 eV too narrow, and can close."], "caution": "Some of these results are doubtful; see the notes after them.", "structure": {"cell": {"a": 4.039, "c": 16.707}, "sites": [["Cu", "2a", 0, 0, 0], ["In", "4e", 0, 0, 0.3409], ["P", "2c", 0, 0.5, 0.25], ["S", "4f", 0, 0.5, 0.5699]], "relaxed_in": "r²SCAN", "starting_structure": "a calculated one, made by putting other elements into a structure from the Materials Project or the Crystallography Open Database and relaxing it with the learned potential PET-OMat"}, "values": {"conductivity_W_per_m_K": 3.3, "conductivity_by_axis_W_per_m_K": {"a": 3.6, "b": 3.6, "c": 2.8}, "isotopically_pure_conductivity_W_per_m_K": 3.3, "conductivity_in_100_nm_grains_W_per_m_K": 2.0, "conductivity_by_axis_within_one_100_nm_grain_W_per_m_K": {"a": 2.2, "b": 2.2, "c": 1.4}, "frequency_below_which_heat_is_carried_in_100_nm_grains_cm-1": {"50%": 46, "90%": 93}, "percent_of_heat_by_the_lowest_three_branches_in_100_nm_grains": 73, "lattice_thermal_diffusivity_mm2_per_s": 1.9, "isochoric_heat_capacity_MJ_per_m3_K": 1.78, "heat_carriers": {"median_free_path_nm": 79, "median_speed_km_per_s": 2.3, "median_lifetime_ps": 34, "percent_of_heat_capacity_that_carries_half_the_heat": 0.53}, "frequency_below_which_heat_is_carried_cm-1": {"50%": 32, "90%": 78}, "percent_of_heat_by_frequency_cm-1": {"0 to 10": 3, "10 to 20": 16, "20 to 30": 24, "30 to 40": 18, "40 to 50": 14, "50 to 60": 8, "60 to 70": 5, "70 to 80": 4, "80 to 90": 2, "90 to 100": 2, "over 100": 5}, "percent_of_heat_by_branch": {"1": 35, "2": 32, "3": 16, "4": 3, "5": 2, "6": 2, "7 to 18": 9}, "modes_that_carry_the_most_heat": [{"branch": 3, "at": "q = (1/17, 0, 0)", "equivalent_wavevectors": 4, "frequency_cm-1": 25, "speed_km_per_s": 5.0, "lifetime_ps": 56, "percent_of_heat": 4.8}, {"branch": 2, "at": "q = (1/17, 0, 0)", "equivalent_wavevectors": 4, "frequency_cm-1": 14, "speed_km_per_s": 2.8, "lifetime_ps": 160, "percent_of_heat": 4.3}, {"branch": 2, "at": "q = (1/17, 0, 1/3)", "equivalent_wavevectors": 8, "frequency_cm-1": 20, "speed_km_per_s": 2.4, "lifetime_ps": 83, "percent_of_heat": 3.7}, {"branch": 2, "at": "q = (2/17, 1/17, 1/3)", "equivalent_wavevectors": 16, "frequency_cm-1": 32, "speed_km_per_s": 2.7, "lifetime_ps": 38, "percent_of_heat": 2.9}, {"branch": 1, "at": "q = (2/17, 1/17, 1/3)", "equivalent_wavevectors": 16, "frequency_cm-1": 26, "speed_km_per_s": 2.2, "lifetime_ps": 51, "percent_of_heat": 2.7}, {"branch": 1, "at": "q = (1/17, 0, 0)", "equivalent_wavevectors": 4, "frequency_cm-1": 9, "speed_km_per_s": 1.8, "lifetime_ps": 220, "percent_of_heat": 2.6}, {"branch": 1, "at": "q = (1/17, 0, 1/3)", "equivalent_wavevectors": 8, "frequency_cm-1": 17, "speed_km_per_s": 2.2, "lifetime_ps": 65, "percent_of_heat": 2.4}, {"branch": 2, "at": "q = (1/17, 1/17, 1/3)", "equivalent_wavevectors": 8, "frequency_cm-1": 27, "speed_km_per_s": 2.7, "lifetime_ps": 50, "percent_of_heat": 2.4}], "heat_capacity_weighted_anharmonic_linewidth_percent_of_frequency": 5.0, "that_linewidth_without_four_phonon_scattering_percent": 2.6, "cubic_forces_at_classical_thermal_displacements_percent_of_harmonic": 29, "four_phonon_percent_of_heat_carrying_phonons_scattering": 32, "tunnelling_percent_of_conductivity": 4}, "ground_state": {"method": "r²SCAN", "program": "dft", "energy_above_hull_meV_per_atom": 16, "magnetic_order": "none"}, "notes_on_the_results": {"notes": ["The conductivity would be 53% higher without four-phonon scattering, and unchanged in the relaxation-time approximation.", "Our own correction for the longest sound waves, which phono3py's mesh samples poorly, gives 13% of the conductivity.", "Tunnelling isn't calculated again for the mean values without four-phonon scattering, with one isotope of each element and in grains, but is held at 0.15 W/(m K).", "By the fitted force constants, the lowest optical mode at Γ is 57 cm⁻¹, moving the atoms mostly perpendicular to c, with 55% of its kinetic energy on In and 29% on Cu; and the lowest mode of the waves that double the cell, at the zone-boundary point q = (0, 0, 1), is 44 cm⁻¹, moving the atoms mostly perpendicular to c, with 81% of its kinetic energy on In and 12% on P.", "At 600 K its phonons are strongly damped. Heat then also shifts their frequencies, which is left out, and can change the value by a third or more.", "A separate calculation of its harmonic spectrum, by frozen waves, found no imaginary mode at its own wavevectors."]}, "run_times": {"this_property": ["Drawing of randomly displaced supercells: 1 s on 4 vCPUs (AMD EPYC).", "r²SCAN single point, 156 runs: from 8 s (18 atoms, 45 k-points) to 36 s (30 atoms, 4×4×4 k-mesh) on 16 vCPUs, summing to 41 min.", "r²SCAN single point, 4 runs (18 atoms, 36 k-points): 22 to 23 s each on 4 vCPUs (AMD EPYC), summing to 90 s.", "phono3py and FourPhonon, phonon Boltzmann transport with three-phonon scattering and randomly sampled four-phonon processes, after a fit of force constants to given forces (6 atoms, 1,734 three-phonon q-points): 4.4 min on 16 vCPUs (Intel Xeon).", "Together these used 12 vCPU-hours."]}}